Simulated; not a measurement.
{"formula": "Hf2TiGa", "space_group": "P4/mmm", "property": "electric field gradients and quadrupole couplings", "method": {"name": "r²SCAN", "program": "dft", "known_error": "In our tests on 74 crystals, none a known magnet or with a U, 83 quadrupole couplings lay typically 10% from the measured ones, but small ones can be far off, and in four salts with nearly degenerate d orbitals Fe's Mössbauer splittings were mostly 1.6 to 3 times too large."}, "notes": ["The gradients are for atoms at rest. Vzz is the tensor's principal value of largest size. A coupling is the size of eQVzz/h, for the isotope's tabulated quadrupole moment Q (Stone, IAEA, INDC(NDS)-0833, 2021).", "Spin–orbit coupling is left out, which can move the gradients at and beside Hf. In our tests it moved some heavy elements' by next to nothing, and Bi's in Bi₂Se₃ by over half."], "caution": "Some of these results are doubtful; see the notes after them.", "structure": {"cell": {"a": 4.246, "c": 4.122}, "sites": [["Hf", "2e", 0, 0.5, 0.5], ["Ti", "1a", 0, 0, 0], ["Ga", "1c", 0.5, 0.5, 0]], "relaxed_in": "r²SCAN", "starting_structure": "a calculated one from the Alexandria database"}, "values": {"sites": {"Hf": {"Vzz_1e21_V_per_m2": -8.28, "asymmetry": 0.17, "isotope": "177Hf", "quadrupole_coupling_size_MHz": 675, "highest_NQR_line_MHz": 144}, "Ti": {"Vzz_1e21_V_per_m2": -3.86, "asymmetry": 0.06, "isotope": "49Ti", "quadrupole_coupling_size_MHz": 23.0, "highest_NQR_line_MHz": 4.93}, "Ga": {"Vzz_1e21_V_per_m2": -1.58, "asymmetry": 0.15, "Vzz_axis": "along c", "isotope": "69Ga", "quadrupole_coupling_size_MHz": 6.54, "highest_NQR_line_MHz": 3.29}}}, "ground_state": {"method": "r²SCAN", "program": "dft", "energy_above_hull_meV_per_atom": 106, "magnetic_order": "antiferromagnetic"}, "notes_on_the_results": {"notes": ["By Löwdin's projections, Ga's p orbital along the axis of Vzz holds 0.89 electrons, and the two across it 0.90 each on average. These counts move charge from anions to cations, so they compare only between sites with like neighbours, and to about 0.03 electron. In our tests an imbalance of under 0.2 electron followed the gradient poorly.", "At Hf and Ti, a coarser mesh of k-points may change the gradient by up to a quarter, or by 0.04 × 10²¹ V/m² where it is small.", "The gradients are those of the magnetic state, whose order, uneven filling of the orbitals or slight distortion can give a site a gradient or an asymmetry that the structure's symmetry forbids. Where it makes a site's atoms differ, the largest is given. Vzz runs from −8.28 to −7.93 at Hf. An NQR line leaves out the hyperfine field of that order, which would split it.", "The remaining notes are on the crystal's structure and ground state.", "Only some starts reach its moments, and DFT often gives such a metal moments that the real one lacks, so this one's may not be real."]}, "run_times": {"this_property": ["r²SCAN single point with electric field gradients, 2 runs (8 atoms, spin-polarised): 51 s (1,210 k-points) and 96 s (2,548 k-points) on 16 vCPUs (AMD EPYC).", "r²SCAN single point (8 atoms, 1,408 k-points, spin-polarised): 1.8 min on 16 vCPUs (AMD EPYC).", "Together these used 67 vCPU-minutes."]}}